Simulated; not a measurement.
{"formula": "CaSb2F12", "space_group": "C2", "property": "Pockels effect", "method": {"name": "r²SCAN perturbation theory for χ⁽²⁾, the Raman tensors and the Born charges, and r²SCAN+rVV10 finite displacements for the vibrations at Γ, in a clamped cell at 0 K and at low optical frequency", "program": "The DFT code, with our own scripts for combining those by Veithen, Gonze and Ghosez's formula", "known_error": "In our tests on ten bulk crystals with gaps over 1.5 eV in r²SCAN, a main entry was typically 16% from the measured one and 0.6 to 1.3 times it, but three or four times off against films of AlN and GaN, and other entries were rougher."}, "notes": ["r is in Voigt's notation, with x along a, y along b and z normal to both. Symmetry gives the entries that aren't listed, and all change sign in the inverted crystal.", "Each largest value is over all polarisations of the light and directions of the field. The field's sense, which isn't given, is the one that makes r positive, and its parts' signs follow that.", "A field E changes the refractive index n by −n³rE/2.", "The electrons' and the ions' parts are given for the six largest entries only.", "The values leave out spin–orbit coupling.", "The remaining notes are on the crystal's structure and ground state.", "The gap of a halide in r²SCAN+rVV10 is typically 25 to 35% too narrow, by our tests."], "caution": "The crystal's structure or ground state is in some doubt; see the notes after the results.", "structure": {"cell": {"a": 5.096, "b": 8.771, "c": 9.594, "beta": 100.69}, "sites": [["Ca", "2a", 0, 0, 0], ["Sb", "4c", 0.0962, 0.6661, 0.2765], ["F", "4c", 0.0956, 0.5188, 0.8573], ["F", "4c", 0.0995, 0.8121, 0.8574], ["F", "4c", 0.1589, 0.1678, 0.8576], ["F", "4c", 0.1881, 0.6643, 0.6269], ["F", "4c", 0.21, 0.0076, 0.6267], ["F", "4c", 0.2154, 0.3262, 0.6263]], "relaxed_in": "r²SCAN+rVV10", "starting_structure": "a guess, made by putting other elements into another crystal's structure, and relaxing or resizing it with learned potentials"}, "values": {"largest_r_pm_per_V": 0.68, "largest_n3r_pm_per_V": 2.03, "largest_n3r_over_the_permittivity_along_the_field_pm_per_V": 0.48, "of_the_largest_r": {"light_polarised": "at θ = 82° from z and φ = 130° from x", "field": "at θ = 87° from z and φ = 12° from x", "electrons_part_pm_per_V": 0.14, "ions_part_pm_per_V": 0.54, "clamped_permittivity_along_the_field": 4.28, "vibrations_that_give_most": [{"frequency_cm-1": 305, "part_pm_per_V": -0.24, "kinetic_energy": "91% on F"}, {"frequency_cm-1": 203, "part_pm_per_V": 0.22, "kinetic_energy": "46% on F and 46% on Ca"}, {"frequency_cm-1": 169, "part_pm_per_V": -0.16, "kinetic_energy": "90% on F"}]}, "r_pm_per_V": {"r61": -0.67, "r22": 0.59, "r12": -0.56, "r41": 0.11, "r52": -0.1, "r32": -0.07, "r63": -0.04, "r43": -0.01}, "electrons_parts_pm_per_V": {"r61": -0.15, "r22": 0.15, "r12": -0.15, "r41": 0.0, "r52": 0.0, "r32": 0.0}, "ions_parts_pm_per_V": {"r61": -0.52, "r22": 0.44, "r12": -0.41, "r41": 0.11, "r52": -0.1, "r32": -0.07}, "refractive_indices_for_light_polarised": {"at θ = 64° from z and φ = 0° from x": 1.44, "along b": 1.44, "at θ = 26° from z and φ = 180° from x": 1.444}}, "ground_state": {"method": "r²SCAN+rVV10", "program": "dft", "energy_above_hull_meV_per_atom": 7, "magnetic_order": "none"}, "notes_on_the_results": {"notes": ["The electrons' response keeps r²SCAN's own gap, which is about 5.8 eV on its k-mesh, though a mesh can miss the band edges. The cell is clamped, as above its acoustic resonances, so the part that a piezoelectric strain adds is left out.", "The product n³r is largest for about the same light and field as r.", "The ratio of n³r to the clamped permittivity along the field is largest for about the same light and field as r.", "The remaining notes are on the crystal's structure and ground state.", "The crystal's relaxation began in space group P1 with 15 atoms in the primitive cell, and ended within 0.03 Å of the higher symmetry of space group C2.", "The crystal lies 7 meV per atom above another structure of this formula, one built by analogy with a form of MnSb₂F₁₂, in space group P-1."]}, "run_times": {"this_property": ["r²SCAN DFPT Raman tensors and χ⁽²⁾ with their ground state (15 atoms, 18 k-points, 48-point k-mesh for the density and further k-points of its own for the field's response): 89 s on 16 vCPUs (Intel Xeon).", "r²SCAN+rVV10 finite-difference Γ-point phonons with their ground state (15 atoms, 60 k-points): 5.4 min on 16 vCPUs (Intel Xeon).", "r²SCAN DFPT permittivity and Born charges with their ground state (15 atoms, 60 k-points, further k-points of its own for the field's response): 19 s on 16 vCPUs (Intel Xeon).", "Together these used 1.9 vCPU-hours."]}}